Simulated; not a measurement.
{"formula": "CaBi2Ta2O9", "space_group": "Cmc2_1", "property": "point defect", "of": {"defect": "interstitial H"}, "method": {"name": "r²SCAN supercell at one k-point, searched from several starting structures in PBEsol, corrected for its size, and set against HSE06's band edges", "program": "VASP 6.6.1, with our DFT code for the band edges and the permittivity, and pydefect 0.10.1 for the correction", "known_error": "Hydrogen's levels were 0.07 eV from measured ones on average in eight semiconductors, though in wide gaps it came out deep where a shallow state is also seen; formation energies were 0.5 eV off for Schottky and Frenkel pairs, nearly all in halides, and a like calculation of neutral oxygen vacancies was 0.8 eV off."}, "notes": ["Charges from +1 to −1 were calculated, in a supercell of 112 atoms whose images lie 11.0 Å apart. There, at one mean-value k-point, away from Γ, VASP relaxed eleven defect structures with PBEsol, and then, with r²SCAN, the best at each charge that the defect held. A relaxation stops, often at its first step in the second functional, once it is predicted to gain under 4 meV more in the first or 8 meV in the second, and that gain is counted. One that runs out of steps may have up to 50 meV left. The size correction (after Kumagai and Oba) uses a static permittivity of 55 to 68 by axis.", "Only its likeliest places were calculated, so a lower one may have been missed. Only the nearest neighbours are listed, so longer bonds may be left out. In such a compound of Bi and Ta, HSE06's gap may be too wide as well as too narrow, and the levels' depths err with it. The edges' error also passes into the formation energies of charged states, and of those with a shallow or localised carrier.", "The remaining notes are on the crystal's structure and ground state.", "With spin–orbit coupling a gap in r²SCAN is usually too narrow, so it needn't be nearer the real one than the gap without."], "caution": "Some of these results are doubtful; see the notes after them.", "values": {"host_band_gap_eV": 4.25, "stable_charges": [1, -1], "transition_levels": [{"charges": "+1/-1", "above_valence_band_eV": 3.61, "below_conduction_band_eV": 0.64}], "formation_energy_with_fermi_level_at_valence_band_top_eV": {"+1": -1.91, "-1": 5.32}, "formation_energy_with_fermi_level_in_mid_gap_eV": 0.22, "growth_for_these_energies": {"favours_the_defect": "most", "chemical_potentials_from_elements_at_0_K_eV": {"H": -0.71}, "in_equilibrium_with": ["H₂ gas at 1000 K and 1 bar"]}}, "structure": {"cell": {"a": 25.101, "b": 5.435, "c": 5.491}, "sites": [["Ca", "4a", 0, 0.2447, 0], ["Bi", "8b", 0.1989, 0.2213, 0.0418], ["Ta", "8b", 0.0815, 0.2525, 0.4659], ["O", "4a", 0, 0.3274, 0.4297], ["O", "8b", 0.0615, 0.0371, 0.7342], ["O", "8b", 0.0858, 0.4483, 0.1515], ["O", "8b", 0.1543, 0.1722, 0.4522], ["O", "8b", 0.251, 0.484, 0.2635]], "relaxed_in": "r²SCAN", "starting_structure": "a measured one from the Crystallography Open Database"}, "ground_state": {"method": "r²SCAN", "program": "our DFT code", "energy_above_hull_meV_per_atom": 0, "magnetic_order": "none"}, "notes_on_the_results": {"notes": ["Aligned by the mean electrostatic potential, HSE06's valence-band top lies 0.54 eV below r²SCAN's, and its conduction-band bottom 0.28 eV above r²SCAN's, whose gap is 3.43 eV with the supercell's settings. These values leave out spin–orbit coupling, which narrows the ground state's gap by 0.15 eV. Unless it is said below, a deep level stays put while those edges move, so its depth changes by that edge's shift.", "The level (+1/−1) takes more than one electron at once (negative U), and there the charge 0 lies 0.57 eV higher with its electron self-trapped (and its self-interaction taken out).", "At a charge of +1, it has 1 O at 0.97 Å. At a charge of −1, it has 1 Ta at 1.83 Å and 2 O at 2.19 to 2.22 Å.", "These further numbers aren't settled. The distortion that traps the electron costs 0.72 eV, so that its light would peak at 3.46 eV.", "With the Fermi level at the valence-band top, the formation energy is 2.27 eV at a charge of 0. By these runs that charge is never stable.", "H₂ is taken as no richer than at 1000 K and 1 bar, and all else is at 0 K. Steam and hydrogen's other gaseous compounds are counted only as solids at 0 K, so in a crystal that hydrogen reduces easily the true formation energy is higher. With the Fermi level less than 1.91 eV above the valence-band top its energy is below zero, so it would form until it had pushed the Fermi level back.", "The remaining notes are on the crystal's structure and ground state.", "Learned potentials relaxed some other structures of this formula and put them higher, and DFT didn't calculate them, so one may still be lower.", "Without spin–orbit coupling, a wide gap in r²SCAN of an oxide of Bi is typically within about 10% of the measured edge of absorption."]}, "run_times": {"this_property": ["Our DFT code, r²SCAN single point (28 atoms, 36 k-points): 22 s on 4 vCPUs (AMD EPYC).", "Our DFT code, HSE06 single point with band energies (28 atoms, 20 k-points, bands at 2 k-points): 2.3 min on 16 vCPUs (AMD EPYC).", "Our DFT code, r²SCAN single point with band energies (28 atoms, 72 k-points, bands at 4 k-points): 21 s on 16 vCPUs (AMD EPYC).", "Our DFT code, r²SCAN DFPT Γ-point phonons, permittivity and Born charges with their ground state (28 atoms, 36 k-points, further k-points of its own for the field's response): 5.5 min on 4 vCPUs (Intel Xeon 6975P-C).", "Our DFT code, r²SCAN DFPT Γ-point phonons with their ground state (28 atoms, 100 k-points): 2.7 min on 16 vCPUs (AMD EPYC).", "pydefect, finite-size charge corrections, 17 runs: 2 to 3 s each on 4 vCPUs (AMD EPYC), summing to 41 s.", "Its runs, timed or not, include those on the perfect crystal, and any on an element, but not those behind its hull of competing phases."]}}